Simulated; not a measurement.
{"formula": "Ag6NiF8", "space_group": "R-3", "property": "effective masses", "method": {"name": "r²SCAN+U without spin–orbit coupling or phonons, as the bare bands' conductivity masses, averaged over each edge's carriers at 300 K", "program": "The DFT code and BoltzTraP2 26.3.1"}, "notes": ["A carrier's mass is the harmonic mean over directions.", "The distance to the next band is the least at one k-point, among the states within 0.1 eV of the edge.", "A density-of-states mass is that of one band with both spins which would hold as many carriers.", "The moments are held in their order, which a real crystal may have lost at 300 K. Another order, even of nearly the same energy, can halve or double a heavy mass.", "These masses can depend strongly on the U, and with the same U two codes differed by a quarter in one of our tests. Real carriers in such a crystal may hop as small polarons, which are left out.", "Coordinates of k are in the reciprocal axes of the conventional cell.", "The remaining notes are on the crystal's structure and ground state.", "In our tests on five chlorides and bromides, the gap in r²SCAN with a U was up to 1.5 eV too narrow. We have tested no fluoride, whose gap may be several eV too narrow.", "r²SCAN+U can choose the wrong magnetic order, or give one to a crystal that really has none."], "caution": "Some of these results are doubtful; see the notes after them.", "values": {"electron_mass_mₑ": 0.51, "electron_masses_by_direction_mₑ": {"in the ab plane": 0.49, "along c": 0.55}, "electron_density_of_states_mass_mₑ": 0.4, "effective_density_of_conduction_states_at_300_K_per_cm3": 6.3e+18, "conduction_bottom_at": "Γ", "distance_to_the_next_conduction_band_of_its_spin_eV": 3.52, "distance_to_the_conduction_bottom_of_the_other_spin_eV": 0.02, "hole_mass_mₑ": 6.0, "hole_masses_by_direction_mₑ": {"in the ab plane": 5.8, "along c": 6.5}, "hole_density_of_states_mass_mₑ": 9.4, "effective_density_of_valence_states_at_300_K_per_cm3": 7.2e+20, "valence_top_at": "near k = (0.08, 0.04, 0.57)", "distance_to_the_next_valence_band_of_its_spin_eV": 0.0, "distance_to_the_valence_top_of_the_other_spin_eV": 0.07}, "structure": {"cell": {"a": 7.078, "c": 14.103}, "sites": [["Ag", "18f", 0.0057, 0.4199, 0.0926], ["Ni", "3a", 0, 0, 0], ["F", "6c", 0, 0, 0.3473], ["F", "18f", 0.0272, 0.2435, 0.918]], "relaxed_in": "r²SCAN+U (U = 2.4 eV on Ni)", "starting_structure": "a calculated one from the Alexandria database"}, "ground_state": {"method": "r²SCAN+U", "program": "dft", "energy_above_hull_meV_per_atom": 16, "magnetic_order": "ferromagnetic", "kind_of_order_is_decided_in_this_method": false}, "notes_on_the_results": {"notes": ["The gap of these bands, 0.89 eV, is well under HSE06's, 2.14, but HSE06 can overstate the gaps of such compounds, so either may be the nearer.", "The remaining notes are on the crystal's structure and ground state.", "The magnetic order is undecided, since the lowest states are too close to rank with confidence."], "on_the_method": {"known_error": "We have no test on magnets or on bands as narrow as its holes', whose masses depend strongly on the functional and the U, and whose real carriers often hop as small polarons."}}, "run_times": {"this_property": ["r²SCAN+U single point with band energies, 6 runs (15 atoms, 6×6×6 k-mesh, spin-polarised): from 12 s (bands at 1 k-point) to 51 s (bands at 320 k-points) on 16 vCPUs (AMD EPYC), summing to 3.0 min.", "BoltzTraP2, band interpolation and Boltzmann transport (15 atoms, 18 bands, 491 irreducible k-points): 16 s on 4 vCPUs (AMD EPYC).", "Together these used 49 vCPU-minutes."]}}